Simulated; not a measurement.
{"formula": "MoSb2S", "space_group": "C2/m", "property": "surface energy and work function", "of": {"face": "(0 0 1)", "termination": "Sb, with Sb at 0.84 Å and Mo at 1.67 Å beneath it as cut"}, "method": {"name": "r²SCAN on a slab", "program": "dft", "known_error": "In our r²SCAN tests, work functions were 0.2 eV too low on average and up to 0.7 (37 faces of 16 crystals), and five elements' mean surface energies within 21% of measurement; compounds' are untested."}, "notes": ["The surface stress is rough: in our test on one face of a metal, it went from 0.8 to 1.9 N/m with the mesh and the thickness.", "The slab is bare and stoichiometric. A learned potential (PET-OMat) chose its cut and starting positions, from which r²SCAN relaxed it, with its middle held. A reconstruction may have been missed, and no other thickness was tried.", "The values leave out spin–orbit coupling."], "caution": "Some of these results are doubtful; see the notes after them.", "values": {"surface_energy_J_per_m2": 0.8, "work_function_eV": 4.57, "tensile_surface_stress_averaged_over_directions_N_per_m": 0.3, "outer_atoms_move_out_from_slab_middle_A": {"Sb": {"least": -0.23, "greatest": -0.12}}}, "structure": {"cell": {"a": 36.885, "b": 6.446, "c": 6.583, "beta": 94.29}, "sites": [["Mo", "4i", 0.122, 0, 0.3278], ["Mo", "4i", 0.3779, 0, 0.6715], ["Mo", "8j", 0.1279, 0.2505, 0.6671], ["Sb", "4i", 0.0109, 0, 0.7971], ["Sb", "4i", 0.0863, 0, 0.9222], ["Sb", "4i", 0.4137, 0, 0.078], ["Sb", "4i", 0.4893, 0, 0.2032], ["Sb", "8j", 0.1629, 0.2503, 0.0729], ["Sb", "8j", 0.2389, 0.2256, 0.203], ["S", "4i", 0.1714, 0, 0.5831], ["S", "4i", 0.3285, 0, 0.4174], ["S", "8j", 0.0784, 0.25, 0.4125]], "relaxed_in": "r²SCAN", "starting_structure": "a measured one from the Crystallography Open Database", "slab": {"atoms": 64, "thickness_A": 13.1, "surface_cell": {"a": 6.45, "b": 18.72, "gamma": 80.1}}}, "ground_state": {"method": "r²SCAN", "program": "dft", "energy_above_hull_meV_per_atom": 0, "magnetic_order": "none"}, "notes_on_the_results": {"notes": ["The final run, on a finer mesh than the relaxation's, leaves forces of up to 0.09 eV/Å, so the moves are rough.", "The cut breaks 6.7 Mo–Sb (2.88 to 2.89 Å) and 3.4 Sb–Sb (2.84 to 2.87 Å) bonds per nm², besides 6.7 Sb–Sb (3.34 Å) contacts, for the two new faces together."]}, "run_times": {"this_property": ["The learned potential PET-OMat, first guess at the structure, which DFT may not use (32 atoms): 13 s on 4 vCPUs (AMD EPYC).", "The learned potential PET-OMat, screening and relaxations of candidate slabs, 4 runs: from 2.0 min (at most 112 atoms, 1 face) to 6.4 min (at most 112 atoms, 13 faces) on 16 vCPUs, summing to 14 min.", "r²SCAN relaxation in a fixed cell, 4 runs (cell with vacuum): from 54 s (32 atoms, 36 k-points, 7 steps) to 3.3 min (96 atoms, 12 k-points, 5 steps) on 16 vCPUs (AMD EPYC), summing to 9.4 min.", "r²SCAN single point, 8 runs: from 67 s (32 atoms, 270 k-points) to 3.8 min (96 atoms, 27 k-points, cell with vacuum) on 16 vCPUs (AMD EPYC), summing to 18 min.", "Together these used 11 vCPU-hours.", "These runs were for 4 cuts of its faces together."]}}